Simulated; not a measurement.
{"property": "XPS core-level shifts at a defect", "host": "α-quartz SiO₂", "formula": "SiO2", "space_group": "P3_221", "defect": "Hf on a site of Si next to an interstitial F", "symbol": "Hf_Si–F_i(-1)", "charge": -1, "series": ["Core-level shifts of F in α-quartz SiO₂", "Core-level shifts of Hf in α-quartz SiO₂", "Core-level shifts of the host's atoms around a guest on a site of Si next to an interstitial F in α-quartz SiO₂"], "method": "Every value is calculated by DFT, and not measured, in the plane-wave PAW program VASP 6.6.1. The cell has 144 sites, on a lattice from r²SCAN in our DFT code, with one mean-value k-point, a cutoff of 410 eV and the PAW files F, Hf_sv_GW, O and Si_GW. The start is the lowest state of this charge in an earlier search of many sites, shapes and spins, in r²SCAN and HSE06. Its relaxation is in the meta-GGA r²SCAN, as a closed shell. That state's bonds, charges and core levels are used to choose at most three atoms, within 5.5 Å of the defect. On that structure, r²SCAN, the screened hybrid HSE06 and the GGA PBEsol give each one's binding energy as the difference of two total energies (ΔSCF), without and with a whole core hole. Its electron leaves the cell, the valence electrons relax, and the atoms and the other core electrons are held. The hole has no spin, and there is no spin–orbit coupling. Such an energy holds a constant of the PAW file, so only its shift is given, from a reference in the same supercell. Our own code aligns each cell with the perfect one by its far atoms' core levels, and takes out the potential of a charged defect's images, as Kumagai and Oba's point charges (Phys. Rev. B 89, 195205) in the crystal's calculated static permittivity. Bader charges are from critic2, with the smooth valence density summed in the whole density's basins, so they can differ from all-electron ones. The warm-ups start from neutral atoms' density, which in a charged cell draws a harmless warning from VASP's mixer (BRMIX).", "definitions": "A positive shift is to a higher binding energy. It's that between two peaks of one sample, with one Fermi level, in the limit of few defects. A defect that moves the Fermi level also moves all the peaks together, which isn't counted. A charged defect's own potential is counted, with no screening by free carriers or by a nearby defect of the other sign. The initial-state part is from the Kohn–Sham core level in the ground state, and the screening part is the rest, which is negative where the electrons screen the hole better than at the reference. The final state is the one that an SCF with a closed shell reached, and there are no satellites, widths or intensities. Few atoms lie beside a dilute defect, so a shift doesn't show that its peak could be seen. A small v is a vacancy.", "lab_check": "This method missed its lab check, whose mark was a mean miss of 25%. On 36 shifts of a host's atom with one or two known bonds changed, r²SCAN's mean miss was 0.63 eV, or 56% of the measured shifts' mean size (59% in HSE06 and 52% in PBEsol). Of the 34 that were measured at 0.3 eV or more, it gave 33 the right sign and 1 almost no shift, but it gave the smaller shift of Si–H in silicon the wrong sign. All are lines of O, C, Si, Ge or As, so no metal's line was checked, and none was measured at a lone defect in a bulk crystal. They are of the same bond at a surface, at an interface or in a film, where its strain, screening and charge differ. Our shift was too large in 13 of the 14 where our defect was charged (mostly O–H), and too small in 15 of the 22 where it was neutral. On 6 shifts between two forms of a guest, mostly in heavily doped or implanted samples, r²SCAN's mean miss was 2.55 eV (89%), with every sign right. Most of that miss is from two shifts in SiO₂ between forms of opposite charge, which it made about 2.5 times too large.", "known_error": "In our tests in r²SCAN, a cell about twice as large moved 35 shifts at 16 charged defects by a mean 0.02 eV (1.5% of their mean size) and at most 0.08, and 12 shifts at 6 neutral ones by a mean 0.04 eV (6%) and at most 0.15, at a deep defect in silicon. A cutoff of 600 eV with harder PAW files for the light elements moved 20 shifts by a mean 0.01 eV (0.7%). Like atoms' core levels in the perfect cells differ by up to 0.04 eV, and mostly by under 0.01, so a shift of under 0.1 eV means little. Searching 61 defects again, with three times the random moves, found a lower state at 7 of their 183 stable charges (4%).", "notes": ["A list of an atom's neighbours stops at twelve or fourteen, and may skip mere contacts, so more atoms can lie within its range of lengths.", "In our tests on a few gas molecules, this PAW file for Hf, with its frozen core, made Hf 4f shifts from the HfO₂ molecule's line about 0.3 eV (19%) larger than all-electron ΔSCF's in PySCF."], "lines": [{"line": "F 1s", "atom": "F1", "which": "the defect's own F", "neighbours_in_r²SCAN": "1 Hf at 2.00 Å and 3 O at 2.48 to 2.56 Å", "Bader_charge_in_r²SCAN_e": -0.77, "against": "the line of F_O(+1) in the same crystal", "shift_eV": {"r²SCAN": -7.66, "HSE06": -7.7, "PBEsol": -7.44}, "agreement_between_methods": "The three methods agree on the sign. They span 0.26 eV, or 3% of their mean size.", "parts_in_r²SCAN_eV": {"initial_state": -7.02, "screening": -0.64}, "alignment_and_images_included_in_r²SCAN_eV": -1.36, "reference_sites_in_r²SCAN": [{"neighbours": "2 Si at 1.74 to 1.77 Å", "Bader_charge_e": -0.88}]}, {"line": "Hf 4f", "atom": "Hf2", "which": "the defect's own Hf", "neighbours_in_r²SCAN": "4 O at 1.95 to 2.00 Å and 1 F at 2.00 Å", "Bader_charge_in_r²SCAN_e": 2.64, "against": "the line of Hf_Si(0) in the same crystal", "shift_eV": {"r²SCAN": -1.37, "HSE06": -1.38, "PBEsol": -1.37}, "agreement_between_methods": "The three methods agree on the sign. They span 0.01 eV, or 1% of their mean size.", "parts_in_r²SCAN_eV": {"initial_state": -1.36, "screening": -0.01}, "alignment_and_images_included_in_r²SCAN_eV": -0.68, "reference_sites_in_r²SCAN": [{"neighbours": "4 O at 1.92 to 1.93 Å", "Bader_charge_e": 2.58}]}, {"line": "O 1s", "atom": "O4", "which": "the O whose bonds the defect changes most, or one of several such, which is on or near a site of its own, 2.0 Å from the nearest part of the defect", "neighbours_in_r²SCAN": "1 Si at 1.58 Å and 1 Hf at 1.97 Å", "Bader_charge_in_r²SCAN_e": -1.46, "against": "the line of O in the perfect crystal", "shift_eV": {"r²SCAN": -2.54, "HSE06": -2.53, "PBEsol": -2.46}, "agreement_between_methods": "The three methods agree on the sign. They span 0.08 eV, or 3% of their mean size.", "parts_in_r²SCAN_eV": {"initial_state": -2.04, "screening": -0.5}, "alignment_and_images_included_in_r²SCAN_eV": -0.61, "reference_sites_in_r²SCAN": [{"neighbours": "2 Si at 1.61 to 1.62 Å", "Bader_charge_e": -1.62}]}], "structure_in_r²SCAN": {"shape": "One F lies between the sites, with 1 Hf at 2.00 Å, 9 O at 2.48 to 3.06 Å and 2 Si at 2.63 to 2.74 Å. One Hf lies 0.31 Å from a 4-fold site of Si, with 4 O at 1.95 to 2.00 Å and 1 F at 2.00 Å. Those two atoms are 2.00 Å apart.", "largest_force_eV_per_Å": 0.02, "nearest_and_most_shifted_atoms": {"columns": "atom, x, y and z (Å from the defect's middle), Bader charge (e), and initial-state shift (eV; F 1s, Hf 4f, O 1s and Si 2p) from its own site in the perfect crystal, or for one of the defect's own atoms from its reference", "rows": ["F1 -0.297 -0.064 0.951 -0.77 -7.02", "Hf2 0.297 0.064 -0.951 +2.64 -1.36", "O3 -0.761 -1.355 -1.782 -1.46 -1.39", "O4 1.953 -0.627 -0.130 -1.46 -2.04", "O5 -0.590 1.829 -0.743 -1.47 -1.94", "O6 1.357 0.649 -2.546 -1.48 -1.96", "O7 -1.566 -2.161 1.315 -1.62 -1.01", "Si8 -0.408 -2.241 2.426 +3.24 -0.76", "O9 -1.429 2.127 1.872 -1.61 -0.99", "Si10 -0.524 2.643 0.629 +3.21 -1.20", "O11 -0.470 -1.058 3.538 -1.61 -0.82", "O12 1.072 -2.356 1.803 -1.62 -0.93", "O13 1.436 0.727 3.045 -1.61 -0.80", "O14 0.994 2.692 1.215 -1.62 -0.75", "Si15 2.124 -2.013 0.615 +3.22 -1.36", "Si16 -0.589 -2.362 -3.010 +3.22 -0.96", "Si17 1.940 2.015 -3.095 +3.22 -1.24"]}, "references": {"F_O(+1)": "One F lies on a 2-fold site of O, with 2 Si at 1.74 to 1.77 Å.", "Hf_Si(0)": "One Hf lies on a 4-fold site of Si, with 4 O at 1.92 to 1.93 Å."}, "primitive_cell_Å": ["4.9192 0.0000 0.0000", "-2.4596 4.2602 0.0000", "0.0000 0.0000 5.4160"], "supercell_matrix": [[-2, 1, 0], [-2, -3, 0], [2, 1, 2]], "nearest_image_Å": 13}, "run_times": ["r²SCAN relaxation in VASP, with core levels and a triplet's single point, 2 runs (144 to 145 atoms): 1,418 to 1,786 s each on 16 vCPUs (AMD EPYC).", "r²SCAN relaxation of the perfect cell in VASP, with core levels and Bader charges (144 atoms): 271 s on 16 vCPUs (Intel Xeon).", "r²SCAN relaxation in VASP, with core levels, a triplet's single point and Bader charges (144 atoms): 820 s on 16 vCPUs (AMD EPYC).", "r²SCAN single point in VASP, and its Bader charges in critic2, 4 runs (144 to 145 atoms): 191 to 292 s each on 16 vCPUs (AMD EPYC).", "r²SCAN single points without a core hole and with each, in VASP, from a semilocal warm-up, 4 runs (144 to 145 atoms): 193 to 890 s each on 16 vCPUs (AMD EPYC, Intel Xeon).", "HSE06 single point without a core hole, in VASP, from a semilocal warm-up, 4 runs (144 to 145 atoms): 603 to 879 s each on 16 vCPUs (AMD EPYC, Intel Xeon).", "HSE06 single point with a core hole, in VASP, from a semilocal warm-up, 6 runs (144 to 145 atoms): 712 to 1,044 s each on 16 vCPUs (AMD EPYC, Intel Xeon).", "PBEsol single points without a core hole and with each, in VASP, from a semilocal warm-up, 4 runs (144 to 145 atoms): 118 to 380 s each on 16 vCPUs (AMD EPYC, Intel Xeon).", "PBEsol single point without a core hole, in VASP, from a semilocal warm-up (144 atoms): 74 s on 16 vCPUs (Intel Xeon)."]}